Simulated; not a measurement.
{"formula": "Na2PtTe2", "space_group": "Cmc2_1", "property": "refractive index and optical absorption", "method": {"name": "r²SCAN+rVV10 by independent particles, moved to HSE06's gap, without excitons, local fields, phonons or spin–orbit coupling", "program": "dft", "known_error": "In our tests on 54 crystals with direct gaps over 1.2 eV, it missed the refractive index measured below the gap by 3% on average, while Abbe numbers were about a quarter too high, and absorption near the edge was often only half the measured."}, "notes": ["If p, d or f levels of Pt and Te form a band edge, spin–orbit coupling mixes them, which can brighten a weak or forbidden transition, though not one that parity forbids.", "The onsets share the error of HSE06's gap. In our tests on nine compounds of Pd, Pt or Ir without moments, none an oxide, fluoride or chloride, HSE06 missed the measured gap by 0.3 eV on average, either way.", "Coordinates of k are in the reciprocal axes of the conventional cell.", "The remaining notes are on the crystal's structure and ground state.", "Without spin–orbit coupling, a narrow gap in r²SCAN+rVV10 of a compound of Sb, Te, Hg or Tl can be too wide as well as too narrow."], "caution": "Some of these results are doubtful; see the notes after them.", "values": {"refractive_index_at_long_wavelengths": 2.87, "electronic_permittivity": 8.22, "refractive_index_at_589_nm": 3.77, "refractive_index_at_589_nm_by_polarisation": {"along a": 4.48, "along b": 3.09, "along c": 3.62}, "birefringence_at_long_wavelengths": 0.741, "birefringence_at_589_nm": 1.391, "abbe_number": null, "onset_of_direct_absorption_at_1_per_μm_eV": 2.06, "onset_above_band_gap_eV": 0.64, "onset_of_direct_absorption_at_10_per_μm_eV": 2.25, "direct_absorption_at_589_nm_per_μm": 2.9, "efficiency_of_an_ideal_solar_cell_0.5_μm_thick_by_direct_absorption_percent": 13.3}, "structure": {"cell": {"a": 3.925, "b": 11.374, "c": 11.986}, "sites": [["Na", "4a", 0, 0.0542, 0], ["Na", "4a", 0, 0.3266, 0.2437], ["Pt", "4a", 0, 0.3596, 0.8869], ["Te", "4a", 0, 0.055, 0.2631], ["Te", "4a", 0, 0.226, 0.5104]], "relaxed_in": "r²SCAN+rVV10", "starting_structure": "a calculated one, made by putting other elements into a structure from the Materials Project or the Crystallography Open Database and relaxing it with the learned potential PET-OMat"}, "ground_state": {"method": "r²SCAN+rVV10", "program": "dft", "energy_above_hull_meV_per_atom": 24, "magnetic_order": "none"}, "notes_on_the_results": {"notes": ["Every transition is moved up by 0.54 eV, which makes the least direct gap 2.06 eV, as in HSE06. The band gap in HSE06 is 1.42 eV, and without phonons nothing is absorbed between the two.", "The transition across r²SCAN+rVV10's least direct gap, at a point near k = (0.22, 0.38, 0), is weak: its Kane energy 2|p|²/m is 0.34 eV, as a mean over polarisations (0.54 along a, 0.43 along b and 0.06 along c). The first transition at that point whose mean Kane energy is 1 eV or more lies 0.44 eV higher.", "The polarisations' onsets lie close together: their spread, from where one reaches 1 per μm to where all do, is 0.03 eV.", "Up to 9 eV, the mean ε₂, smoothed by 0.1 eV, has peaks of 13 at 2.9 eV and 8.6 at 5.8 eV.", "Light of 589 nm lies above the direct gap, so the index there is the real part of a complex one, which we haven't tested and which can change fast with the wavelength. The mean index rises by 0.3984 from 656 to 486 nm, for an Abbe number of 7.0, which doesn't count, since the crystal absorbs at or near those wavelengths.", "Sunlight (AM1.5G) offers 32.0 mA/cm² above the band gap of 1.42 eV, of which a film 500 nm thick on a mirror, with no reflection at its front, absorbs 13.2 by direct transitions. With only the radiative loss of a perfect absorber with that gap, a film's efficiency would be 13.3%. With so indirect a gap a real film also absorbs with a phonon's help, as silicon does, and could be far more efficient.", "Spin–orbit coupling, which is left out, narrows the least direct gap by 0.16 eV, and may move the onsets by as much. The absorption at 589 nm could then be much stronger.", "The remaining notes are on the crystal's structure and ground state.", "Learned potentials relaxed some other structures of this formula and put them higher, and DFT didn't calculate them, so one may still be lower."]}, "run_times": {"this_property": ["HSE06 single point with band energies (10 atoms, 96 k-points, bands at 3 k-points): 76 s on 16 vCPUs (Intel Xeon).", "r²SCAN+rVV10 single point with independent-particle optics, 2 runs (10 atoms, 80 k-points): 66 s (1 k-point for the optics, 29 empty bands) and 14 min (59 empty bands, k·p interpolation between the k-points) on 4 vCPUs (Intel Xeon).", "Together these used 80 vCPU-minutes."]}}